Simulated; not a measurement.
{"formula": "K2MgPuO6", "space_group": "Fm-3m", "property": "magnetic ground state among collinear orders", "method": {"name": "r²SCAN", "program": "dft", "known_error": "On compounds of Ce, Yb and the actinides in our tests, it told rightly whether a magnet has a net moment or is an antiferromagnet in 29 of 41, and gave moments to 30 of 43 that have no magnetic order."}, "notes": ["The values leave out spin–orbit coupling.", "The ground state's two gaps alone don't show whether spin–orbit coupling has inverted the bands.", "Where empty 5f levels set the gap, that in r²SCAN can be far narrower than a hybrid functional's, and we haven't tested it against measurement.", "With spin–orbit coupling a gap in r²SCAN is usually too narrow, unless the bands are inverted, so it needn't be nearer the real one than the gap without."], "structure": {"cell": {"a": 8.157}, "sites": [["K", "8c", 0.25, 0.25, 0.25], ["Mg", "4a", 0, 0, 0], ["Pu", "4b", 0.5, 0.5, 0.5], ["O", "24e", 0.2591, 0, 0]], "relaxed_in": "r²SCAN", "starting_structure": "a calculated one from the Alexandria database"}, "values": {"magnetic_order": "none", "kind_of_order_is_decided_in_this_method": true, "net_moment_μB_per_formula_unit": 0.0}, "ground_state": {"method": "r²SCAN", "program": "dft", "energy_above_hull_meV_per_atom": 99}, "notes_on_the_results": {"notes": ["No moments survive from a start with parallel spins. The first, coarse run had moments, which died in the relaxation."]}}